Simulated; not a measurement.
{"formula": "YSc2RhGa3Ge2", "space_group": "Amm2", "property": "orbital make-up of the electronic states", "method": {"name": "r²SCAN, with Löwdin's projections of the states", "program": "our DFT code", "known_error": "In our tests on 61 crystals, our DFT code and VASP agreed within 0.05 eV on a centre and 1 point on a share nine times in ten, but another choice of orbitals often changes a share by 10 to 60% of itself, and typically moves a centre by 0.1 eV, or by 0.3 for an early metal's d and 0.7 for a metal's p."}, "notes": ["Our DFT code projects the states on free atoms' orbitals, made orthogonal by Löwdin's method, and our own script averages over energy, so counts and shares are approximate.", "A shell's centre is the mean energy of the middle 80% of its filled states, over all its element's atoms, and its marks are the means around their 10% and 90% points. Its count includes its share of the bonds, so a formally empty shell has one too.", "Energies are from the Fermi level, and states are counted down to −12 eV, or −17 for Y 4d, Sc 3d, Ga 4s, Ga 4p, Ge 4s and Ge 4p. A shell may have gaps between its marks, so its centre is a mean and needn't be a level. Weight in a distant band can pull a mark far out, and the centre too.", "Densities of states are of both spins, and are converged to about 5%, except beside narrow peaks and in dips. Those at the Fermi level are averaged over about 0.1 eV, so beside a steep edge they take in its tail.", "The rest of the states lies in shells that aren't named, such as most elements' outer s, or in no orbital, as between the atoms. Most metals' empty p shells aren't projected on, so their neighbours' counts and shares take in part of that weight.", "The d shells of Y and Sc are wide enough to take in part of the neighbours' states, so their weight in the filled states and at the Fermi level can be too high."], "values": {"filled_shells": {"Y 4d": {"electrons_per_atom": 2.2, "centre_eV": -3.05, "lower_mark_eV": -8.1, "upper_mark_eV": -0.6}, "Sc 3d": {"electrons_per_atom": 1.8, "centre_eV": -2.35, "lower_mark_eV": -6.5, "upper_mark_eV": -0.4}, "Rh 4d": {"electrons_per_atom": 8.3, "centre_eV": -3.15, "lower_mark_eV": -4.7, "upper_mark_eV": -1.9}, "Ga 4s": {"electrons_per_atom": 1.0, "centre_eV": -7.38, "lower_mark_eV": -10.6, "upper_mark_eV": -2.9}, "Ga 4p": {"electrons_per_atom": 2.2, "centre_eV": -3.95, "lower_mark_eV": -9.1, "upper_mark_eV": -1.1}, "Ge 4s": {"electrons_per_atom": 1.3, "centre_eV": -9.39, "lower_mark_eV": -11.1, "upper_mark_eV": -5.0}, "Ge 4p": {"electrons_per_atom": 3.1, "centre_eV": -3.41, "lower_mark_eV": -7.0, "upper_mark_eV": -1.6}}, "states_at_the_fermi_level_per_eV_per_atom": 0.25, "mean_states_per_eV_per_atom_in_ranges_from_the_fermi_level": {"−1.5 to 0 eV": 0.33, "−0.3 to 0 eV": 0.23, "0 to 0.3 eV": 0.38, "0 to 1.5 eV": 0.63}, "shares_at_the_fermi_level_percent": {"Sc 3d": 45, "Ga 4p": 17, "Y 4d": 17, "Rh 4d": 9, "Ge 4p": 6, "Ga 4s": 1, "Ge 4s": 1, "the rest": 5}, "states_at_the_fermi_level_per_eV_per_atom_of_its_element": {"Y 4d": 0.37, "Sc 3d": 0.51, "Rh 4d": 0.19, "Ga 4s": 0.01, "Ga 4p": 0.13, "Ge 4s": 0.012, "Ge 4p": 0.065}}, "structure": {"cell": {"a": 4.104, "b": 11.794, "c": 6.691}, "sites": [["Y", "2a", 0, 0, 0], ["Sc", "4d", 0, 0.2056, 0.382], ["Rh", "2a", 0, 0, 0.5714], ["Ga", "2b", 0.5, 0, 0.3455], ["Ga", "4e", 0.5, 0.1188, 0.6994], ["Ge", "4e", 0.5, 0.1722, 0.0849]], "relaxed_in": "r²SCAN", "starting_structure": "a calculated one from the Open Quantum Materials Database"}, "ground_state": {"method": "r²SCAN", "program": "our DFT code", "energy_above_hull_meV_per_atom": 6, "magnetic_order": "none"}, "notes_on_the_results": {"notes": ["Within 1.5 eV of the Fermi level the density of states, per eV and atom and averaged over about 0.1 eV, is highest (1.17) at +1.10 eV. Within 1.5 eV of the Fermi level it is lowest (0.18) at −0.65 eV."]}, "run_times": {"this_property": ["Our DFT code, r²SCAN single point with density of states (9 atoms, 324 k-points, 1,936-point k-mesh for the density of states): 48 s on 16 vCPUs (AMD EPYC)."]}}